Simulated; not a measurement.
{"formula": "Sc2O3", "space_group": "R-3", "property": "refractive index and optical absorption", "method": {"name": "r²SCAN by independent particles, moved to HSE06's gap, without excitons, local fields, phonons or spin–orbit coupling", "program": "dft", "known_error": "In our tests on 54 crystals with direct gaps over 1.2 eV, it missed the refractive index measured below the gap by 3% on average, while Abbe numbers were about a quarter too high, and absorption near the edge was often only half the measured."}, "notes": ["Coordinates of k are in the reciprocal axes of the conventional cell.", "The remaining notes are on the crystal's structure and ground state.", "The gap in r²SCAN is typically 20 to 30% too narrow, by our tests."], "caution": "The crystal's structure or ground state is in some doubt; see the notes after the results.", "values": {"refractive_index_at_long_wavelengths": 1.96, "electronic_permittivity": 3.86, "refractive_index_at_589_nm": 2.0, "refractive_index_at_589_nm_by_polarisation": {"across c": 2.03, "along c": 1.94}, "birefringence_at_long_wavelengths": 0.081, "birefringence_at_589_nm": 0.086, "abbe_number": 39, "onset_of_direct_absorption_at_1_per_μm_eV": 5.98, "onset_above_band_gap_eV": 0.06, "onset_of_direct_absorption_at_10_per_μm_eV": 6.25, "direct_absorption_at_589_nm_per_μm": 0, "efficiency_of_an_ideal_solar_cell_0.5_μm_thick_by_direct_absorption_percent": 0.0}, "measured": ["Measured on Sc2O3 (Ia-3): electronic permittivity 4 (square of refractive index).", "Measured on Sc2O3 (Ia-3): electronic permittivity 4 (from n squared).", "Measured on Sc2O3 (cubic, Ia-3): refractive index 1.9943 (at 589 nm).", "Measured on Sc2O3 (phase not stated): refractive index 1.994 (at 589 nm, only one index listed).", "Measured on Sc2O3 (Ia-3): refractive index 1.9943 (single crystal, at 589.3 nm, small-prism refractometry).", "Measured on Sc2O3 (Ia-3): refractive index 1.994 (at 589 nm).", "Measured on Sc2O3 (Ia-3): refractive index 1.88 (at 550 nm).", "Measured on Sc2O3 (Ia-3): refractive index 1.96 (polycrystal, at 1060 nm)."], "structure": {"cell": {"a": 5.385, "c": 14.69}, "sites": [["Sc", "3a", 0, 0, 0], ["Sc", "3b", 0, 0, 0.5], ["Sc", "6c", 0, 0, 0.2002], ["O", "18f", 0.0169, 0.3069, 0.0942]], "relaxed_in": "r²SCAN", "starting_structure": "a calculated one from the Alexandria database"}, "ground_state": {"method": "r²SCAN", "program": "dft", "energy_above_hull_meV_per_atom": 97, "magnetic_order": "none"}, "notes_on_the_results": {"notes": ["Every transition is moved up by 1.27 eV, which makes the least direct gap 5.96 eV, as in HSE06. The band gap in HSE06 is 5.91 eV, and without phonons nothing is absorbed between the two.", "The transition across r²SCAN's least direct gap, at the zone-boundary point k = (0, 0.5, 1), is weak: its Kane energy 2|p|²/m is 0.48 eV, as a mean over polarisations (0.30 across c and 0.85 along c). The first transition at that point whose mean Kane energy is 1 eV or more lies 0.97 eV higher.", "The polarisations' onsets lie close together: their spread, from where one reaches 1 per μm to where all do, is 0.04 eV.", "Up to 13 eV, the mean ε₂, smoothed by 0.1 eV, has peaks of 5.8 at 7.6 eV and 8.8 at 9.8 eV.", "The onsets share the error of HSE06's gap. In our tests on crystals other than halides to which it gave 4 to 6 eV, HSE06 missed 14 measured band gaps by 0.4 eV on average, nearly always too narrow, and 28 edges of absorption by as much, either way.", "The remaining notes are on the crystal's structure and ground state.", "The crystal lies 97 meV per atom above another structure of this formula, a measured one (COD 4501808) in space group Ia-3."]}, "run_times": {"this_property": ["HSE06 single point with band energies (10 atoms, 50 k-points, bands at 3 k-points): 10 s on 16 vCPUs (AMD EPYC).", "r²SCAN single point with independent-particle optics (10 atoms, 162 k-points, 81-point k-mesh for the optics, 89 bands, k·p interpolation between the k-points): 27 s on 4 vCPUs (AMD EPYC).", "r²SCAN single point with independent-particle optics (10 atoms, 162 k-points, 1 k-point for the optics, 39 empty bands): 7 s on 4 vCPUs (AMD EPYC).", "Together these used 4.9 vCPU-minutes."]}}